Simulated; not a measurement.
{"formula": "BaPdAsO6", "space_group": "P312", "property": "magnetic ordering temperature, exchange couplings and magnons", "method": {"name": "r²SCAN linear response, with a classical Monte Carlo", "program": "The DFT code and UppASD 6.0.2"}, "notes": ["These values belong to the calculated collinear order, which may well not be the real one, and another order would have others.", "The spins are turned slightly, with all the electrons free to relax, and the energy is mapped on E = −Σ J e·e over pairs of unit vectors, so a positive J favours parallel spins.", "The Curie–Weiss temperature is much rougher than an ordering temperature, and can have the wrong sign where couplings compete.", "A coupling's neighbours are the number of such pairs that an atom of its first site has, on average.", "The remaining notes are on the crystal's structure and ground state.", "Without a U, r²SCAN can turn an insulating oxide or halide with moments into a metal.", "r²SCAN can give a metal moments that are too large, or that the real one lacks, and can choose the wrong order."], "caution": "Some of these results are doubtful; see the notes after them.", "structure": {"cell": {"a": 5.057, "c": 5.841}, "sites": [["Ba", "1a", 0, 0, 0], ["Pd", "1d", "1/3", "2/3", 0.5], ["As", "1f", "2/3", "1/3", 0.5], ["O", "6l", 0.3905, 0.0204, 0.6817]], "relaxed_in": "r²SCAN", "starting_structure": "a calculated one from the Alexandria database"}, "values": {"curie_temperature_K": 93, "mean_field_temperature_K": 134, "curie_weiss_temperature_K": 134, "model_keeps_the_order": true, "magnon_bandwidth_meV": 105, "spin_wave_stiffness_meV_Å2": 276, "exchange_stiffness_pJ_per_m": 0.85, "mean_spins_with_what_they_induce_μB": {"Pd": 1.0}, "chief_couplings": [{"pair": "Pd–Pd", "distance_Å": 5.06, "neighbours": 6, "J_meV": 5.23}, {"pair": "Pd–Pd", "distance_Å": 5.84, "neighbours": 2, "J_meV": -0.31}, {"pair": "Pd–Pd", "distance_Å": 7.73, "neighbours": 6, "J_meV": 0.32}, {"pair": "Pd–Pd", "distance_Å": 7.73, "neighbours": 6, "J_meV": 0.06}]}, "ground_state": {"method": "r²SCAN", "program": "dft", "energy_above_hull_meV_per_atom": 111, "magnetic_order": "ferromagnetic", "kind_of_order_is_decided_in_this_method": false}, "notes_on_the_results": {"notes": ["No d or f shell in it has a moment of over 0.25 μB, so the model takes the atoms with the largest moments for its spins. Such moments needn't act as rigid spins, so its temperatures may be far off.", "An oxide or a halide without a gap is often a false metal, whose couplings can be far from the real crystal's.", "In this calculation it is a metal. The moment on O (0.12 μB) counts as induced, and not as a spin. Induced moments are by Hirshfeld's partitioning.", "All of one atom's couplings add up to: Pd +34.8 meV. The model fades them out between 12 and 24 Å, and each sum is of the faded ones, though the chief couplings are given whole.", "In the model this order is stable against every small turn, so no spiral, canting or other order lies lower.", "Moments this small change their size as they turn, which the model leaves out, so the temperatures may be wrong by a factor of two or more.", "The magnons are from linear spin-wave theory without anisotropy. Their stiffness is the geometric mean of three principal values that run from 79 to 510 meV Å². The higher magnons would be broadened by the electrons' spin flips. The model holds these small moments at a fixed size, so its magnons may be far off.", "The response is on a k-mesh of 900 points, with a smearing of 0.1 eV.", "A metal's distant couplings converge slowly. In our test on 142 metals of up to 16 atoms, by the force theorem, a k-mesh 1.5 times as fine, with the couplings faded out by 36 Å, changed the mean-field temperature by a median 1%. It changed those stiffnesses and magnon speeds that we would give as values by a median 3%, and one in ten by over 14%, and it reversed the order's stability against small turns in 9 of the metals.", "The remaining notes are on the crystal's structure and ground state.", "The magnetic order is undecided, since the lowest states are too close to rank with confidence.", "The Pd ions lie on a symmetry axis and, by a rough count from the net moment, may have their d level partly filled. Uniform strains that split it led to no clearly lower state, but no run started from a Jahn–Teller distortion that alternates from ion to ion. So r²SCAN could have missed a gap that needs such a distortion, or an order of the orbitals or charges."]}, "run_times": {"this_property": ["r²SCAN single point (9 atoms, 150 k-points, spin-polarised, light settings): 18 s on 4 vCPUs (Intel Xeon).", "r²SCAN single point with exchange couplings (9 atoms, 900 k-points, spin-polarised): 5.6 min on 8 vCPUs (Intel Xeon).", "UppASD, classical Heisenberg Monte Carlo temperature scan with the model's ground state and spin waves (1 spin and 232 couplings per cell, supercells of some thousands of spins): 3.6 min on 2 vCPUs (AMD EPYC).", "Together these used 53 vCPU-minutes."]}}